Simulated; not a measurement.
{"formula": "AgCdVO4", "space_group": "Pnma", "property": "band gap", "method": {"name": "HSE06, without phonons or spin–orbit coupling, but for the values that name the coupling", "program": "dft", "known_error": "In our tests on 25 oxides of early transition metals to which it gave 2 to 4 eV, HSE06 missed the measured gap, mostly an edge of absorption, by 0.4 eV on average, and was usually too wide."}, "notes": ["Coordinates of k are in the reciprocal axes of the conventional cell."], "structure": {"cell": {"a": 9.849, "b": 6.988, "c": 5.445}, "sites": [["Ag", "4c", 0.1496, 0.25, 0.4962], ["Cd", "4a", 0, 0, 0], ["V", "4c", 0.3217, 0.25, 0.0106], ["O", "4c", 0.1442, 0.25, 0.0556], ["O", "4c", 0.3744, 0.25, 0.706], ["O", "8d", 0.117, 0.5536, 0.6545]], "relaxed_in": "r²SCAN", "starting_structure": "a measured one from the Crystallography Open Database"}, "values": {"band_gap_eV": 3.53, "gap_type": "indirect", "valence_top_at": "zone-boundary point k = (0, 0.5, 0.5)", "conduction_bottom_at": "Γ", "least_direct_gap_eV": 3.63, "least_direct_gap_at": "Γ", "band_gap_with_spin_orbit_eV": 3.49}, "ground_state": {"method": "r²SCAN", "program": "dft", "energy_above_hull_meV_per_atom": 0, "band_gap_eV": 2.38, "magnetic_order": "none"}, "notes_on_the_results": {"notes": ["The gap with spin–orbit coupling is HSE06's, less the 0.04 eV that the coupling takes from the gap in r²SCAN on this structure."]}, "run_times": {"this_property": ["HSE06 single point (28 atoms, 32 k-points): 27 s on 16 vCPUs (AMD EPYC).", "r²SCAN+SOC single point with band energies (28 atoms, 36 k-points, with a search for the band edges over many further k-points): 35 s on 16 vCPUs (AMD EPYC).", "Together these used 17 vCPU-minutes.", "Of these, the runs added for a study of the band edges with spin–orbit coupling (methods run: r²SCAN+SOC) used 9.3 vCPU-minutes.", "A calculation may also rest on runs that weren't added for it."]}}